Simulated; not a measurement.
{"formula": "Pb4FeSb6S14", "space_group": "P2_1/c", "property": "a calculation that gave no result", "of": "the electronic and static permittivities, Born charges and optical vibrations at Γ", "method": {"name": "the dielectric response, starting from the crystal as relaxed in HSE06+D3", "program": "Our DFT code and perhaps 0.2.0", "in_general": "Perturbation theory gives the electronic permittivity and, except in most magnets, the Born charges. Where it can't take the ground state's functional, another stands in. Harmonic vibrations give the ions' part. Against measurements, r²SCAN's electronic permittivity was typically 5% off (HSE06's 2%), at worst 31% high or 66% low, and the top frequency 3%. Across 120 crystals, r²SCAN's static permittivity was typically 4% off below 20, and 21% above. Our DFT code gives the electrons' response and force constants. A repeat uses VASP. Our own scripts take slopes where runs give only forces or Berry phases, impose symmetry and sum rules, find the modes, and apply Gonze and Lee's formulas."}, "notes": ["Its times may leave out other runs that it had begun."], "structure": {"cell": {"a": 3.96, "b": 18.779, "c": 15.397, "beta": 91.5}, "sites": [["Pb", "4e", 0.0285, 0.1401, 0.1784], ["Pb", "4e", 0.0501, 0.2384, 0.4233], ["Fe", "2a", 0, 0, 0], ["Sb", "4e", 0.399, 0.657, 0.8685], ["Sb", "4e", 0.3843, 0.5464, 0.1016], ["Sb", "4e", 0.4094, 0.0638, 0.8178], ["S", "4e", 0.0158, 0.6068, 0.5804], ["S", "4e", 0.0239, 0.0037, 0.285], ["S", "4e", 0.0408, 0.0997, 0.5047], ["S", "4e", 0.0738, 0.2015, 0.7246], ["S", "4e", 0.441, 0.731, 0.4471], ["S", "4e", 0.4572, 0.6577, 0.183], ["S", "4e", 0.4816, 0.544, 0.4048]], "relaxed_in": "HSE06+D3", "starting_structure": "a measured one from the Crystallography Open Database"}, "notes_on_the_results": {"notes": ["It was stopped before it finished."]}, "run_times": {"this_calculation": ["Our DFT code, HSE06 single point (50 atoms, 8 k-points, spin-polarised): 5.7 min on 16 vCPUs (AMD EPYC).", "Our DFT code, HSE06 DFPT permittivity and Born charges with their ground state, unfinished (50 atoms, 8 k-points, spin-polarised): 16 h on 32 vCPUs (AMD EPYC).", "Together these used 498 vCPU-hours."]}}